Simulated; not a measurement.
{"formula": "Rb3AuGe4", "space_group": "Pmmn", "property": "point defect", "of": {"defect": "interstitial H"}, "method": {"name": "DD-RSH-CAM supercell at one k-point, with the atoms held where r²SCAN left them after a search in PBEsol, and corrected for its size", "program": "VASP 6.6.1, with our DFT code for the band gap and the permittivities, and pydefect 0.10.1 for the correction", "known_error": "Hydrogen's levels were 0.13 eV from measured ones on average in eight semiconductors."}, "notes": ["Charges from +1 to −1 were calculated, in a supercell of 64 atoms whose images lie 13.9 Å apart. There, at one mean-value k-point, away from Γ, VASP relaxed 13 defect structures with PBEsol, and then, with r²SCAN, the best at each charge that the defect held. A relaxation stops, often at its first step in the second functional, once it is predicted to gain under 4 meV more in the first or 8 meV in the second, and that gain is counted. One that runs out of steps may have up to 50 meV left. The size correction (after Kumagai and Oba) uses a static permittivity of 9.1 to 16.0 by axis.", "Only its likeliest places were calculated, so a lower one may have been missed. Only the nearest neighbours are listed, so longer bonds may be left out.", "The remaining notes are on the crystal's structure and ground state.", "In an intermetallic compound, boride, carbide or silicide of a transition metal, the gap in r²SCAN can be too wide as well as too narrow."], "caution": "Some of these results are doubtful; see the notes after them.", "structure": {"origin_choice": 2, "cell": {"a": 6.943, "b": 12.505, "c": 6.136}, "sites": [["Rb", "2a", 0.25, 0.25, 0.0705], ["Rb", "4e", 0.25, 0.0149, 0.6661], ["Au", "2b", 0.25, 0.75, 0.8096], ["Ge", "4e", 0.25, 0.6404, 0.1724], ["Ge", "4f", 0.5543, 0.25, 0.5576]], "relaxed_in": "r²SCAN", "starting_structure": "a measured one from the Crystallography Open Database"}, "values": {"host_band_gap_eV": 1.52}, "ground_state": {"method": "r²SCAN", "program": "our DFT code", "energy_above_hull_meV_per_atom": 0, "magnetic_order": "none"}, "notes_on_the_results": {"notes": ["VASP then ran DD-RSH-CAM on four of the defect's structures and on the perfect cell, with the atoms held. Those are the states that were stable in r²SCAN or might become so, and the hybrid hasn't tested any other charge. The valence-band top is the perfect cell's highest level, moved by r²SCAN's step from its k-point to the true top, and the gap of 1.5 eV is DD-RSH-CAM's by our DFT code. These values leave out spin–orbit coupling, which narrows the ground state's gap by 0.09 eV. DD-RSH-CAM's share of exact exchange falls from 100% at short range to 12% at long range, which is the inverse of the crystal's electronic permittivity, and is half way between at 0.4 Å. Where a band edge is made of d levels whose shell isn't full, DD-RSH-CAM's gap can be far too wide: by 1 to 3 eV in the monoxides from MnO to NiO (Liu et al., 2020, J. Phys.: Condens. Matter 32, 015502). In our tests it is 0.7 eV too wide in TiO₂, whose shell is empty, and in LiCoO₂, whose cobalt has no moment, it is 6.5 eV where HSE06 gives 4.2.", "As the Fermi level rises through the gap, the defect's charge seems to go from +1 to −1. (+1/−1) isn't settled: at a charge of 0, the study in r²SCAN, with self-interaction taken out, traps its electron, and the hybrid binds it less than that study does, and by under 0.6 eV if at all, on a structure from that study. Whatever that state's energy, the charges +1 and −1 cross 1.11 eV above the valence-band top and 0.41 eV below the conduction-band bottom, so the donor level is at least that deep. The charge of −1 may not be stable at all, since the state at a charge of 0 may lie lower.", "Counting from the valence-band top, the study from r²SCAN's energies, in HSE06's gap of 1.3 eV, has (+1/−1) at 0.82 eV. That puts (+1/−1) 0.49 eV below HSE06's conduction-band bottom.", "At a charge of +1, it has 2 Ge at 1.76 Å. At a charge of −1, it has 1 Ge at 1.83 Å.", "These further numbers aren't settled. A state at a charge of 0 isn't counted, since a carrier is bound less than in r²SCAN with its self-interaction taken out. If it is counted, then by DD-RSH-CAM's own states, at +1, 0 and −1, the metastable (+1/0) lies 0.17 eV below the conduction-band bottom."]}, "run_times": {"this_property": ["Our DFT code, r²SCAN DFPT permittivity and Born charges with their ground state (16 atoms, 48 k-points, 168-point k-mesh for the density and further k-points of its own for the field's response): 2.6 min on 16 vCPUs (AMD EPYC).", "Our DFT code, RPA@r²SCAN dielectric matrix at one q-point with its ground state (16 atoms, 2 k-points, 2,222 empty bands, 100 eV screening cutoff): 2.5 min on 16 vCPUs (AMD EPYC).", "Our DFT code, DD-RSH-CAM single point (16 atoms, 32 k-points): 1.9 min on 32 vCPUs (AMD EPYC).", "Our DFT code, DD-RSH-CAM's screened stand-in single point with band energies (16 atoms, 32 k-points, bands at 5 k-points): 3.8 min on 32 vCPUs (AMD EPYC).", "Our DFT code, r²SCAN single point (16 atoms, 18 k-points): 15 s on 4 vCPUs (AMD EPYC).", "Our DFT code, HSE06 single point with band energies (16 atoms, 32 k-points, bands at 5 k-points): 3.3 min on 32 vCPUs (AMD EPYC).", "Our DFT code, r²SCAN single point with band energies (16 atoms, 75 k-points, bands at 4 k-points): 29 s on 4 vCPUs (AMD EPYC).", "Our DFT code, r²SCAN DFPT Γ-point phonons, permittivity and Born charges with their ground state (16 atoms, 48 k-points, 168-point k-mesh for the density and further k-points of its own for the field's response): 4.0 min on 16 vCPUs (AMD EPYC).", "pydefect, finite-size charge corrections, 34 runs: 2 to 4 s each on 4 vCPUs (AMD EPYC), summing to 86 s.", "Its runs, timed or not, include those on the perfect crystal, and the semilocal search for the defect's structures."]}}